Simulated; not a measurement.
{"step": "Si–O + NH₃ → Si–NH₂ + H–O", "site": "one of the stack's own Si–O bonds", "place": "1.3 Å into the amorphous SiO₂ from interface 1, the Ga face, (0001), of GaN under SiO₂", "stack": "SiO₂ on the polar faces of GaN", "series": ["the reactions of one bond (at Si185–O153, one of the stack's own Si–O bonds) in a stack of SiO₂ on the polar faces of GaN, by the reagent"], "model": "The clean cell has 266 atoms and is 11.5 × 11.5 Å in the plane. It repeats 12 Å of GaN and 13 Å of amorphous SiO₂, with no vacuum. In the plane the GaN has r²SCAN's lattice constant (a = 3.184 Å). The film is one small, fully bonded network of about 2.3 g/cm³, which stands in for the glass. Interface 1 has 12 Ga–O bonds to the film. Interface 2 has seven N–Si and four N–Ga bonds to the film, with four Ga atoms in the film beside it. Both faces' bonding was chosen by counting electrons, to fill every bond and to offset the crystal's polarisation. The cell has one threefold Ga atom and three threefold O atoms. The cell is one of 48 networks that were annealed by switching bonds under a model of springs, with six H atoms on chosen sorts of site. The learned potential PET-MAD relaxed the lowest, and r²SCAN chose among eight for a low energy, a clean gap, a small field in the channel and a usual density. The cell was aged until 47 anneals and pushes with PET-MAD proposed nothing that r²SCAN put 0.01 eV lower. r²SCAN then relaxed its atoms and its period. A real interface has many local structures, and this is only one.", "method": "Plane-wave PAW DFT in our DFT code, with waves that fade out about a cutoff of 510 eV and end at 561, the one k-point (¼, ¼, ¼) and 0.01 eV of Gaussian smearing. A model of springs sketched routes for this step, with its possible partners and the sides from which they meet. PET-MAD and another learned potential followed those, and proposed 3 routes. The meta-GGA r²SCAN took a single point at each one's top, and relaxed the ends of each, with all atoms free in a fixed lattice. It ran a climbing-image nudged elastic band of five inner images on 1 of them. The screened hybrid HSE06 then relaxed that route's ends and band again. The values in the double range-separated hybrid HISS are single points on HSE06's structures. The values in r²SCAN+rVV10 and the GGA RPBE are single points on r²SCAN's structures. The periodic images of each stage's fitted dipole are removed by this study's own model of layered dielectrics. Every functional's start, top and end were solved with a search for lower electronic states. This is one step at one site of one model, and another mechanism can be lower. The energies have no vibrations, tunnelling or temperature.", "known_errors": "Against 10 measured activation energies of H₂'s reaction with dangling bonds and of the H's loss, with zero-point terms, HSE06 was 0.35 eV off on average (16% of their size). That missed our marks, but beat predicting no change between like cases. The others' mean misses were: HISS 0.36 eV (17%), r²SCAN 0.39 eV (18%). At the Si and Ge of a channel, its barriers counted from H₂ in the gas were on average 0.33 eV too low (21%), and its energies to free an H atom 0.48 eV too high (18%). Some of the measured barriers count from H₂ dissolved in the oxide, which could move that first error by 0.1 eV (6%) either way. Those are all in Si, SiGe, SiC or SiO₂, and no other material's, passivant's or step's energy was checked. In 162 cases drawn at random, a wider search from another seed found a top over 0.1 eV lower in r²SCAN for 11, by up to 1.05 eV (65% of its barrier). In 124 cases, VASP's r²SCAN barrier on the same structures differed by 0.01 eV on average (0.9%).", "notes": ["In HSE06 the molecule starts bonded to Ga136, 1.34 eV under the separated parts, so the barrier from the start includes freeing it from there."], "conventions": "The reaction energy is the end's less the start's. Each is this route's own local minimum, with the reactants or the products side by side, and their lowest form can lie well under it. Atoms keep their numbers in the clean stack, but for added ones and the site's own H, which follow those, and z runs across the layers. Each near atom is given in one periodic image, so a bond may cross the cell's edge. An IAO charge is an atom's charge in our DFT code's intrinsic atomic orbitals.", "bonds_in_HSE06": {"broken": ["Ga136–N267", "Ga150–O153", "O153–Si185", "N267–H270"], "formed": ["Ga136–O153", "Ga150–N267", "O153–H270", "Si185–N267"]}, "barrier_eV": {"HSE06": 3.41, "HISS": 3.59, "r²SCAN": 3.36, "r²SCAN+rVV10": 3.36, "RPBE": 3.16}, "reverse_barrier_eV": {"HSE06": 3.05, "HISS": 3.22, "r²SCAN": 2.99, "r²SCAN+rVV10": 2.99, "RPBE": 2.84}, "reaction_energy_eV": {"HSE06": 0.36, "HISS": 0.36, "r²SCAN": 0.37, "r²SCAN+rVV10": 0.37, "RPBE": 0.32}, "eV over the neutral site alone and NH₃ in the gas": {"start": {"HSE06": -1.34, "HISS": -1.52, "r²SCAN": -1.57, "r²SCAN+rVV10": -1.84, "RPBE": -0.73}, "top": {"HSE06": 2.07, "HISS": 2.07, "r²SCAN": 1.79, "r²SCAN+rVV10": 1.52, "RPBE": 2.43}, "end": {"HSE06": -0.99, "HISS": -1.15, "r²SCAN": -1.2, "r²SCAN+rVV10": -1.47, "RPBE": -0.41}}, "agreement_of_the_functionals": {"spread_of_the_barrier": "0.43 eV, or 13% of HSE06's barrier", "all_give_the_reaction_energy_one_sign": true}, "paths": {"HSE06": {"distance_along_it_angstrom": [0.0, 3.07, 6.32, 9.11, 12.28, 15.11, 16.12], "uncorrected_energy_eV": [0.0, 1.33, 2.34, 2.27, 3.41, 0.62, 0.36], "lengths_angstrom": {"Ga136–O153": [3.02, 2.23, 2.02, 1.78, 1.75, 1.8, 1.81], "Ga136–N267": [2.01, 3.03, 3.91, 3.9, 3.47, 3.36, 3.33], "Ga150–O153": [1.83, 1.95, 2.01, 3.29, 3.72, 3.85, 3.59], "Ga150–N267": [3.88, 4.54, 4.3, 3.73, 3.37, 2.01, 2.0], "O153–Si185": [1.62, 1.66, 1.71, 1.64, 2.41, 3.09, 3.0], "O153–H270": [3.75, 3.64, 2.68, 2.37, 1.53, 0.95, 0.96], "Si185–N267": [3.29, 3.46, 2.34, 1.93, 1.82, 1.81, 1.79], "N267–H270": [1.02, 1.01, 1.01, 1.01, 1.08, 2.87, 3.45]}}, "r²SCAN": {"distance_along_it_angstrom": [0.0, 3.2, 6.33, 9.13, 12.39, 14.65, 15.98], "uncorrected_energy_eV": [0.0, 1.35, 2.34, 2.33, 3.36, 1.0, 0.37], "lengths_angstrom": {"Ga136–O153": [3.02, 2.22, 2.03, 1.78, 1.75, 1.8, 1.81], "Ga136–N267": [2.01, 3.11, 3.9, 3.87, 3.44, 3.37, 3.33], "Ga150–O153": [1.83, 1.95, 2.01, 3.34, 3.75, 3.85, 3.6], "Ga150–N267": [3.89, 4.57, 4.28, 3.71, 3.35, 2.17, 2.01], "O153–Si185": [1.62, 1.67, 1.72, 1.64, 2.45, 3.12, 2.97], "O153–H270": [3.75, 3.63, 2.61, 2.36, 1.61, 0.95, 0.96], "Si185–N267": [3.3, 3.43, 2.3, 1.95, 1.82, 1.8, 1.8], "N267–H270": [1.02, 1.01, 1.01, 1.02, 1.07, 2.42, 3.47]}}}, "hydrogen's_vibrations_in_r²SCAN": {"moving_atoms_with_all_others_held": ["H270"], "harmonic_modes_per_cm": {"start": [1032, 1239, 3300], "top": [793, 1391, 2607], "end": [332, 733, 3702]}, "note": "The top's unstable mode needs atoms that are held here, so it isn't among these, and the top's zero-point term keeps a mode too many.", "zero_point_energy_to_add_eV": {"barrier": {"H": -0.048, "D": -0.034}, "reverse_barrier": {"H": 0.002, "D": 0.001}, "reaction_energy": {"H": -0.05, "D": -0.035}}}, "rates": {"about": "Estimates as (kT/h) exp(−barrier/kT), with any zero-point term above, and with no entropy or tunnelling. They are for atoms that already lie as at that end, so the supply of a reactant isn't in them. A barrier under 0.15 eV has none, nor has a path with no top between its ends, or an end that is held or that lies over a dip. The isotope ratio is from the harmonic partition functions of the modes above. An error of 0.1 eV is a factor of 18 at 125 °C, and of 6 at 400 °C.", "forward at 125 °C": {"log10_per_second": {"HSE06": -29.6, "HISS": -31.9, "r²SCAN": -29.0, "r²SCAN+rVV10": -29.0, "RPBE": -26.5}, "spread_in_decades": 5.4, "rate_over_that_with_D_for_every_moving_H": 1.5}, "forward at 400 °C": {"log10_per_second": {"HSE06": -12.0, "HISS": -13.4, "r²SCAN": -11.6, "r²SCAN+rVV10": -11.6, "RPBE": -10.2}, "spread_in_decades": 3.2, "rate_over_that_with_D_for_every_moving_H": 1.2}, "reverse at 125 °C": {"log10_per_second": {"HSE06": -25.7, "HISS": -27.9, "r²SCAN": -25.0, "r²SCAN+rVV10": -25.0, "RPBE": -23.1}, "spread_in_decades": 4.8, "rate_over_that_with_D_for_every_moving_H": 1.2}, "reverse at 400 °C": {"log10_per_second": {"HSE06": -9.7, "HISS": -11.0, "r²SCAN": -9.3, "r²SCAN+rVV10": -9.3, "RPBE": -8.1}, "spread_in_decades": 2.9, "rate_over_that_with_D_for_every_moving_H": 1.2}}, "electrons_in_HSE06": {"gap of GaN, eV": 3.21, "start": {"iao_charges": {"N267": -0.68, "H268": 0.33, "H269": 0.34, "H270": 0.32, "O153": -0.89, "Si185": 1.77}}, "top": {"iao_charges": {"N267": -0.75, "H268": 0.34, "H269": 0.31, "H270": 0.34, "O153": -0.92, "Si185": 1.74}, "localised orbitals over the valence edge of GaN": [{"eV": 0.58, "spin": "both", "filling": 1.0, "largest_shares": {"O153": 0.67}}, {"eV": 0.7, "spin": "both", "filling": 1.0, "largest_shares": {"O153": 0.72}}]}, "end": {"iao_charges": {"N267": -0.83, "H268": 0.34, "H269": 0.34, "H270": 0.39, "O153": -0.82, "Si185": 1.77}}}, "ends_in_HSE06": {"start": [{"atom": "N267", "bonds_angstrom": {"H270": 1.019, "H268": 1.019, "H269": 1.022, "Ga136": 2.007}, "bond_angles_degrees": [103.6, 106.0, 106.7, 108.6, 114.9, 116.3]}, {"atom": "H268", "bonds_angstrom": {"N267": 1.019}}, {"atom": "H269", "bonds_angstrom": {"N267": 1.022}}, {"atom": "H270", "bonds_angstrom": {"N267": 1.019}}, {"atom": "O153", "bonds_angstrom": {"Si185": 1.619, "Ga150": 1.831}, "bond_angles_degrees": [120.3]}, {"atom": "Si185", "bonds_angstrom": {"O238": 1.61, "O243": 1.618, "O153": 1.619, "O228": 1.658}, "bond_angles_degrees": [104.4, 105.5, 109.4, 111.2, 112.7, 113.7]}], "end": [{"atom": "N267", "bonds_angstrom": {"H269": 1.016, "H268": 1.028, "Si185": 1.795, "Ga150": 2.002}, "bond_angles_degrees": [106.2, 107.2, 108.1, 109.3, 112.8, 112.8]}, {"atom": "H268", "bonds_angstrom": {"N267": 1.028}}, {"atom": "H269", "bonds_angstrom": {"N267": 1.016}}, {"atom": "H270", "bonds_angstrom": {"O153": 0.957}}, {"atom": "O153", "bonds_angstrom": {"H270": 0.957, "Ga136": 1.807}, "bond_angles_degrees": [120.6]}, {"atom": "Si185", "bonds_angstrom": {"O238": 1.588, "O243": 1.612, "O228": 1.614, "N267": 1.795}, "bond_angles_degrees": [96.1, 109.7, 110.9, 111.5, 113.2, 114.4]}]}, "near_atoms_in_HSE06_angstrom": {"start": {"H270": [1.63, 1.52, -0.25], "N267": [0.83, 0.95, -0.53], "O153": [-1.37, -0.68, -0.7], "H269": [1.07, -0.03, -0.4], "H268": [0.11, 1.12, 0.17], "Si185": [-2.31, 0.28, 0.19], "O228": [-1.37, 1.13, 1.27], "Ga136": [0.28, 1.16, -2.45], "O154": [1.46, -2.17, -0.55], "O238": [-3.04, 1.4, -0.71], "Ga142": [1.2, -1.97, -2.34], "N121": [1.64, -0.14, -2.99], "O243": [-3.35, -0.73, 0.9], "O226": [0.53, 2.93, 1.58], "Si189": [-1.06, 2.65, 1.8], "Si178": [2.31, -2.5, 0.77], "Ga150": [-1.86, -1.12, -2.41], "N129": [-1.46, 0.67, -3.12], "O235": [-1.06, -2.1, 2.74], "O263": [3.39, -1.29, 0.86], "N135": [-0.59, -2.5, -2.96], "O266": [3.04, 2.37, 1.12], "Ga145": [-2.86, 1.87, -2.45], "H156": [2.42, 3.47, -0.9], "N122": [0.61, 2.99, -3.04], "Si198": [2.04, 3.49, 1.78], "Si204": [-4.54, -1.68, 0.29], "O151": [4.49, 1.53, -0.97], "Ga138": [2.41, 3.52, -2.44], "Si191": [4.52, 1.89, 0.63], "O241": [-4.01, -3.02, -0.45]}, "top, those over 0.1 Å from the start": {"H270": [0.0, 0.0, 0.0], "N267": [-0.69, -0.77, 0.31], "O153": [-0.19, 1.36, -0.66], "H269": [-0.63, -1.58, -0.3], "H268": [-0.58, -1.16, 1.25], "Si185": [-2.12, 0.34, 0.35], "O228": [-1.67, 1.26, 1.59], "Ga136": [0.21, 1.26, -2.36], "O154": [1.46, -2.3, -0.56], "O238": [-2.94, 0.99, -0.86], "O243": [-3.17, -0.85, 0.82], "O226": [0.52, 2.92, 1.71], "Si189": [-1.06, 2.74, 1.88], "Ga150": [-1.94, -1.12, -2.81], "N129": [-1.48, 0.64, -3.22], "O263": [3.46, -1.37, 0.81]}, "end, those over 0.1 Å from the start": {"H270": [0.88, 1.73, -0.17], "N267": [-1.34, -0.88, -0.5], "O153": [0.33, 1.14, -0.68], "H269": [-1.36, -1.75, 0.02], "H268": [-0.38, -0.51, -0.46], "Si185": [-2.37, 0.33, 0.34], "O228": [-1.54, 1.12, 1.47], "O154": [1.36, -2.3, -0.55]}}, "run_times": ["r²SCAN relaxation in our DFT code (266 atoms): 59 s on 16 vCPUs (AMD EPYC).", "r²SCAN single point with a search for lower states in our DFT code, 4 runs (266 to 270 atoms): 203 to 314 s each on 16 vCPUs (AMD EPYC, AMD EPYC 9755, Intel Xeon 6975P-C).", "sketches of the reaction's routes from a model of springs: 7 s on 2 vCPUs (AMD EPYC).", "searches for saddles and their ends with a learned potential, and not DFT (270 atoms): 142 s on one shared H100.", "r²SCAN single point in our DFT code, 3 runs (270 atoms): 68 to 151 s each on 16 vCPUs (Intel Xeon).", "r²SCAN relaxation of a reaction's end in our DFT code, 6 runs (270 atoms): 107 to 204 s each on 16 vCPUs (AMD EPYC, Intel Xeon).", "search of the reaction's routes with the learned potential PET-MAD (270 atoms): 1,328 s on 16 vCPUs (AMD EPYC).", "r²SCAN elastic band in our DFT code (270 atoms): 2,252 s on 16 vCPUs (Intel Xeon 6975P-C).", "HSE06 relaxation in our DFT code (266 atoms): 371 s on 16 vCPUs (AMD EPYC).", "HSE06 single point with a search for lower states in our DFT code (266 atoms): 41 s on one H200.", "HSE06 relaxation of a reaction's end in our DFT code, 2 runs (270 atoms): 569 to 1,600 s each on 16 vCPUs (AMD EPYC 9755, Intel Xeon).", "HSE06 elastic band in our DFT code (270 atoms): 3,722 s on 32 vCPUs (AMD EPYC).", "HSE06 single point with a search for lower states in our DFT code, 3 runs (270 atoms): 811 to 1,365 s each on 32 vCPUs (AMD EPYC, Intel Xeon).", "HISS single point with a search for lower states in our DFT code, 3 runs (270 atoms): 1,015 to 1,979 s each on 32 vCPUs (AMD EPYC, Intel Xeon).", "HISS single point with a search for lower states in our DFT code (266 atoms): 93 s on one H200.", "RPBE single point with a search for lower states in our DFT code, 4 runs (266 to 270 atoms): 130 to 270 s each on 16 vCPUs (AMD EPYC, Intel Xeon).", "r²SCAN+rVV10 single point with a search for lower states in our DFT code, 4 runs (266 to 270 atoms): 204 to 525 s each on 16 vCPUs (AMD EPYC, AMD EPYC 9755, Intel Xeon, Intel Xeon 6975P-C).", "r²SCAN displacements of hydrogen in our DFT code, 3 runs (270 atoms): 188 to 268 s each on 16 vCPUs (AMD EPYC, Intel Xeon 6975P-C)."]}